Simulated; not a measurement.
{"formula": "ScHfIn2", "space_group": "Cmmm", "property": "relaxed structure and formation energy", "method": {"name": "r²SCAN", "program": "dft", "known_error": "On alloys and other crystals with few anions or none in our tests, it missed measured formation enthalpies by 0.05 eV per atom and volumes by 1.5% on average. Its competing phases and elements may have used any of our builds. Put on one zero, their energies agreed within 0.13 meV per atom in nine of ten, but about one magnetic run in fifty ended in another state."}, "notes": ["A learned potential took the relaxation's first steps, and DFT finished it. No distortion of lower symmetry was looked for, except any that an order of spins or orbitals brings, so the crystal may be unstable against one.", "The values with spin–orbit coupling rest on a further run, with no atom moved and the spins started along c. All the others leave it out.", "The hull is built from a list of measured and predicted phases of these elements, in the same method. Most of those were relaxed by a learned potential and then loosely by DFT, which in a few left the potential's cell as it was.", "In our tests the cohesive energies of 22 transition metals missed by 0.4 eV per atom on average, and a compound carries its elements' errors in proportion.", "The states at the Fermi level are averaged over about 0.1 eV.", "The formation energy is relative to hcp Sc (ferromagnetic in r²SCAN, unlike the real metal; the moments lower that metal by about 40 meV per Sc atom), hcp Hf and tetragonal In.", "Our list of phases has no other structure of this formula, so none was compared.", "r²SCAN can give a metal moments that are too large, or that the real one lacks, and can choose the wrong order."], "structure": {"cell": {"a": 6.336, "b": 8.808, "c": 3.116}, "sites": [["Sc", "2a", 0, 0, 0], ["Hf", "2b", 0.5, 0, 0], ["In", "4f", 0.25, 0.25, 0.5]], "relaxed_in": "r²SCAN", "before_relaxation": {"source": "a calculated one from the Alexandria database", "space_group": "Cmmm", "cell": {"a": 6.327, "b": 8.865, "c": 3.136}, "sites": [["Sc", "2a", 0, 0, 0], ["Hf", "2b", 0.5, 0, 0], ["In", "4f", 0.25, 0.25, 0.5]]}}, "values": {"formation_energy_eV_per_atom": -0.386, "energy_above_hull_meV_per_atom": 21, "cohesive_energy_eV_per_atom": 4.18, "band_gap_eV": 0.0, "states_at_fermi_level_per_eV_per_atom": 0.51, "unenhanced_sommerfeld_coefficient_mJ_per_K2_per_mol_of_atoms": 1.2, "density_g_per_cm3": 8.65, "volume_Å3_per_atom": 21.74, "magnetic_order": "antiferromagnetic", "kind_of_order_is_decided_in_this_method": true, "net_moment_μB_per_formula_unit": 0.0, "formation_energy_with_spin_orbit_eV_per_atom": -0.39, "band_gap_with_spin_orbit_eV": 0.0, "states_at_fermi_level_with_spin_orbit_per_eV_per_atom": 0.51, "dimensions_of_bonding": 3, "is_polar": false, "nearest_neighbours_Å": {"Hf–Hf": 3.12, "In–In": 3.12, "Sc–Sc": 3.12}, "neighbours": {"Sc": "2 Sc at 3.12 Å, 8 In at 3.13 Å and 2 Hf at 3.17 Å [cuboctahedron]", "Hf": "2 Hf at 3.12 Å, 8 In at 3.13 Å and 2 Sc at 3.17 Å [cuboctahedron]", "In": "4 In (2 at 3.12 and 2 at 3.17 Å), 4 Sc at 3.13 Å and 4 Hf at 3.13 Å [cuboctahedron]"}, "lowest_mixture_of_other_formulas": [{"formula": "HfIn", "space_group": "P4/mmm", "share_of_atoms": 0.5, "formation_energy_eV_per_atom": -0.257, "structure_is_by_analogy": true}, {"formula": "ScIn", "space_group": "P4/mmm", "share_of_atoms": 0.5, "formation_energy_eV_per_atom": -0.556, "structure_is_from": "the Materials Project"}], "energy_above_that_mixture_meV_per_atom": 21}, "run_times": {"relaxation_and_ground_state": ["The learned potential PET-MAD, first guess at the structure, which DFT may not use (4 atoms): 10 s on 4 vCPUs (Intel Xeon).", "r²SCAN single point, 13 runs: from 5 s (4 atoms, 384 k-points, light settings) to 28 s (8 atoms, 192 k-points, spin-polarised, light settings) on 4 vCPUs, summing to 3.0 min.", "r²SCAN single point, 5 runs (spin-polarised): from 9 s (16 atoms, 96 k-points, light settings) to 17 s (16 atoms, 108 k-points, light settings) on 16 vCPUs, summing to 74 s.", "r²SCAN relaxation, 2 runs (4 atoms, spin-polarised, 5 steps): 10 s (432 k-points) and 33 s (2,448 k-points) on 16 vCPUs.", "r²SCAN single point with band energies (8 atoms, 1,224 k-points, bands at 246 k-points, spin-polarised): 29 s on 16 vCPUs (AMD EPYC).", "r²SCAN single point with density of states (8 atoms, 162 k-points, 1,296-point k-mesh for the density of states, spin-polarised): 14 s on 16 vCPUs (AMD EPYC).", "r²SCAN+SOC single point with density of states (8 atoms, 162 k-points, 1,296-point k-mesh for the density of states): 35 s on 16 vCPUs (AMD EPYC).", "Together these used 65 vCPU-minutes."]}}